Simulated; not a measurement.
{"formula": "RhPt3B2", "space_group": "Pm", "property": "electric field gradients and quadrupole couplings", "method": {"name": "r²SCAN", "program": "dft", "known_error": "These runs use's own PAW data, which differ from the ground state's."}, "notes": ["The gradients are for atoms at rest. Vzz is the tensor's principal value of largest size. A coupling is the size of eQVzz/h, for the isotope's tabulated quadrupole moment Q (Stone, IAEA, INDC(NDS)-0833, 2021). A site's number counts its element's sites in the structure's order.", "Spin–orbit coupling is left out, which can move the gradients at and beside Pt. In our tests it moved some heavy elements' by next to nothing, and Bi's in Bi₂Se₃ by over half."], "caution": "Some of these results are doubtful; see the notes after them.", "values": {"sites": {"Rh": {"Vzz_1e21_V_per_m2": 2.66, "asymmetry": 0.43}, "Pt1": {"Vzz_1e21_V_per_m2": 12.0, "asymmetry": 0.58, "Vzz_axis": "along b"}, "Pt2": {"Vzz_1e21_V_per_m2": -14.7, "asymmetry": 0.56, "Vzz_axis": "at 66° to its shortest bond (to B)"}, "Pt3": {"Vzz_1e21_V_per_m2": 12.5, "asymmetry": 0.4, "Vzz_axis": "along b"}, "B1": {"Vzz_1e21_V_per_m2": 0.56, "asymmetry": 0.21, "isotope": "11B", "quadrupole_coupling_size_MHz": 0.548, "highest_NQR_line_MHz": 0.276}, "B2": {"Vzz_1e21_V_per_m2": 0.54, "asymmetry": 0.57, "isotope": "11B", "quadrupole_coupling_size_MHz": 0.534, "highest_NQR_line_MHz": 0.281}}}, "structure": {"cell": {"a": 4.7, "b": 3.253, "c": 5.006, "beta": 90.7}, "sites": [["Rh", "1a", 0, 0, 0], ["Pt", "1a", 0.2603, 0, 0.5011], ["Pt", "1b", 0.4991, 0.5, 0.011], ["Pt", "1b", 0.7633, 0.5, 0.5106], ["B", "1a", 0.6269, 0, 0.7638], ["B", "1b", 0.1179, 0.5, 0.2433]], "relaxed_in": "r²SCAN", "starting_structure": "a calculated one from the Open Quantum Materials Database"}, "ground_state": {"method": "r²SCAN", "program": "dft", "energy_above_hull_meV_per_atom": 24, "magnetic_order": "none"}, "notes_on_the_results": {"notes": ["By Löwdin's projections in the DFT code, Pt1's d orbitals hold 8.89 electrons, and dxy + dx²−y² − (dxz + dyz)/2 − dz² is +0.03, with z along the axis of Vzz; Pt2's d orbitals hold 8.85 electrons, and dxy + dx²−y² − (dxz + dyz)/2 − dz² is +0.05, with z along the axis of Vzz; Pt3's d orbitals hold 8.88 electrons, and dxy + dx²−y² − (dxz + dyz)/2 − dz² is +0.04, with z along the axis of Vzz. These counts move charge from anions to cations, so they compare only between sites with like neighbours, and to about 0.03 electron. A positive imbalance makes Vzz more positive, but uneven p orbitals, which aren't counted, often outweigh it.", "The gradient at Pt1, Pt2 and Pt3 is what is left of large parts that cancel.", "At Rh, B1 and B2, a coarser mesh of k-points may change the gradient by up to a quarter, or by 0.04 × 10²¹ V/m² where it is small.", "We haven't compared a gradient at Pt1, Pt2 and Pt3 with measurement, so the known error doesn't cover it."]}, "run_times": {"this_property": ["r²SCAN single point with electric field gradients (6 atoms, 4,896 k-points): 3.2 min on 4 vCPUs (Intel Xeon).", "r²SCAN single point with electric field gradients on a coarser k-mesh as a check (6 atoms, 2,464 k-points): 1.7 min on 4 vCPUs (Intel Xeon).", "r²SCAN single point (6 atoms, 1,170 k-points): 51 s on 4 vCPUs (AMD EPYC).", "Together these used 23 vCPU-minutes."]}}